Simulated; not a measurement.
{"material": "amorphous Si₇₂Li₂₈ oxide", "nominal_atomic_percent": {"Li": 10.85, "O": 61.24, "Si": 27.91}, "how_its_cells_were_made": "The learned potential PET-MAD-S 1.6 cooled 6 melts of about 99 atoms (starting temperature 4000 to 4500 K) at 110 to 120 K/ps, with its pressure corrected to DFT's, to 45% of their starting temperature, and then to 300 K in a few ps. VASP, in r²SCAN+rVV10 without spin, then relaxed each glass's atoms and volume at 0 K. Springs kept the hot anions from pairing. So fast a quench leaves more disorder than a real glass has, and the composition may really crystallise or unmix.", "cells": 6, "density": {"method": "The volume that VASP's r²SCAN+rVV10 gave after the learned potential's quench.", "known_error": "It was 4% from the measured density (root mean square) in 45 oxide glasses and dense films.", "g_per_cm3": 2.26}, "thermal_conductivity": {"method": "Calculated by the harmonic theory of Allen and Feldman, in r²SCAN+rVV10 without spin, by our plane-wave PAW DFT code. That relaxed each cell's atoms again at its volume, to 0.003 eV/Å, and found its force constants by perturbation theory, at 500 eV and Γ. They were interpolated to 4×4×4 wavevectors, with the long-ranged forces of the Born charges. A mode's diffusivity sums its couplings to the others by the heat flux, and we gave that sum's delta function a Gaussian's standard deviation of 1.4 to 1.5 meV, which is four spacings of the lower half of the modes. The modes have Bose–Einstein statistics, and the structure is frozen at every temperature. Anharmonicity, the long free paths of sound waves, any electrons' heat and a film's interfaces are left out.", "known_error": "It usually reads low, and it failed its check on films. For about 55 bulk oxide glasses at room temperature, it gave a median 0.8 of the measured value, and 0.65 to 1.1 for eight in ten. About a quarter of those were measured as diffusivities, which we multiplied by our own heat capacities. For 19 oxide and nitride films the median was 0.8 too, but that range was 0.5 to 1.6, and it predicted the changes between one laboratory's films no better than assuming none. In–Zn and In–Ga–Zn oxides read 0.45 to 0.75, and no oxide of Hf or Zr could be checked. Other temperatures are nearly unchecked, and the cold values can be much lower still, as Si₃N₄'s was at 100 K.", "numerical_tests": "In tests on three to fourteen oxide cells each, other k-points, a higher cutoff or HSE06 moved the value at 300 K by under 2%. Twice the atoms moved Al₂O₃'s by 2%, and SiO₂'s by −1 ± 8%. VASP's force constants, with our own sum, agreed within 3% in two cells.", "cautions": ["Some of these results are doubtful; see the notes after them."], "at_300_k_w_per_m_k": 0.95, "its_standard_error_over_the_cells": 0.02, "by_cell_at_300_k_w_per_m_k": {"1": 0.932, "2": 0.872, "3": 1.05, "4": 0.935, "5": 0.993, "6": 0.924}, "thermal_diffusivity_at_300_k_mm2_per_s": 0.504, "by_temperature_w_per_m_k": {"100 K": 0.455, "150 K": 0.645, "200 K": 0.78, "250 K": 0.878, "300 K": 0.95, "400 K": 1.05, "500 K": 1.11, "600 K": 1.15}, "notes_on_the_results": {"cautions": ["In cell 3, some interpolated modes away from Γ are imaginary, and are left out."]}}, "minimum_thermal_conductivity": {"method": "Cahill and Pohl's formula, for comparison, with the speeds of sound from Voigt's averages of VASP's r²SCAN+rVV10 elastic constants. For those a learned potential proposed how the ions follow a strain.", "known_error": "For about 75 oxides and nitrides, the value at 300 K was a median 1.0 times the measured one, and 0.7 to 1.6 for eight in ten. Such cells' Young's moduli average about a fifth under the measured ones, so the speeds are probably a tenth low.", "longitudinal_and_transverse_speeds_km_per_s": [5.51, 3.36], "at_300_k_w_per_m_k": 1.0, "at_high_temperature_w_per_m_k": 1.2}, "thermodynamics": {"method": "Our harmonic sums over the same r²SCAN+rVV10 modes of our DFT code, at constant volume.", "known_error": "They weren't checked against measurements. They leave out anharmonicity, expansion, the glass transition and the configurational entropy.", "heat_capacity_j_per_g_k": {"100 K": 0.295, "150 K": 0.469, "200 K": 0.615, "250 K": 0.735, "300 K": 0.834, "400 K": 0.982, "500 K": 1.08, "600 K": 1.15}, "vibrational_entropy_at_300_k_j_per_k_and_mole_of_atoms": 14.6, "zero_point_energy_mev_per_atom": 99.0}, "vibrations": {"method": "Our sums over the same harmonic r²SCAN+rVV10 modes and Allen–Feldman diffusivities of our DFT code, with the cells pooled. A participation ratio is 1 where all atoms share a mode's energy equally.", "known_error": "They weren't checked against measurements. In four cells of various glasses, VASP's wavenumbers agreed within about 5 cm⁻¹ (root mean square). So small a cell describes the lowest band poorly, and overstates a localised mode's participation ratio.", "columns": ["per cent of the modes", "their mean diffusivity in mm²/s", "per cent of the conductivity at 300 K", "their mean participation ratio at Γ", "per cent of the infrared intensity at Γ, by the Born charges of every cell"], "by_wavenumber_per_cm": {"0 to 100": [5.8, 0.907, 16.9, 0.45, 0.2], "100 to 200": [12.0, 0.693, 25.7, 0.46, 1.1], "200 to 300": [12.6, 0.562, 20.4, 0.44, 2.5], "300 to 400": [13.8, 0.468, 16.6, 0.47, 4.9], "400 to 500": [12.8, 0.347, 10.0, 0.46, 12.2], "500 to 600": [6.7, 0.278, 3.5, 0.34, 4.6], "600 to 700": [5.4, 0.289, 2.4, 0.31, 3.7], "700 to 800": [6.1, 0.284, 2.1, 0.29, 4.3], "800 to 900": [4.8, 0.146, 0.7, 0.2, 4.4], "900 to 1000": [3.8, 0.089, 0.2, 0.1, 19.1], "1000 to 1100": [8.4, 0.191, 0.8, 0.21, 29.2], "1100 to 1200": [6.2, 0.273, 0.7, 0.2, 11.1], "1200 to 1300": [1.6, 0.191, 0.1, 0.07, 2.5]}}, "dielectric_response": {"method": "Perturbation theory in r²SCAN+rVV10 by our DFT code, on a shifted 2×2×2 mesh, with the ions' part from the harmonic modes at Γ. One soft mode can dominate that part in a cell, so these are medians over every cell.", "known_error": "These weren't themselves checked against measurements. In 356 oxide cells both constants were a median 2% above those of a method in VASP, whose static constant erred by about 25% against measured oxides. That one was 1.6 to 1.8 times too high for five of nine films with much La or Zr, and only 0.4 to 0.6 of the four highest measured constants, those of Nb₂O₅, SrTa₂O₆, LaLuO₃ and a bismuth borate.", "electronic_dielectric_constant": 2.22, "static_dielectric_constant": 5.15, "mean_born_charges_e": {"Li": 1.05, "O": -1.62, "Si": 3.15}}, "run_times": ["r²SCAN+rVV10 relaxation, perturbation theory with a field and Allen–Feldman sums in our DFT code, 6 runs (96 to 102 atoms): 309 to 444 s each on 16 vCPUs (AMD EPYC)."]}